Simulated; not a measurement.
{"formula": "Sr2ScGeSe5", "space_group": "Cmc2_1", "property": "surface energy and work function", "of": {"face": "(0 1 0)", "termination": "half a plane of Se, with Se at 0.89 Å beneath it as cut"}, "method": {"name": "r²SCAN+rVV10 on a slab", "program": "dft", "known_error": "In our r²SCAN tests, work functions were 0.2 eV too low on average and up to 0.7 (37 faces of 16 crystals), and five elements' mean surface energies within 21% of measurement; compounds' are untested."}, "notes": ["The surface stress is rough: in our test on one face of a metal, it went from 0.8 to 1.9 N/m with the mesh and the thickness.", "The cut leaves half of one plane on each side, and a face that ends in a whole plane can have very different values.", "The cut breaks 11.4 Sr–Se (3.16 to 3.51 Å) bonds per nm², for the two new faces together.", "The slab is bare and stoichiometric. A learned potential (PET-OMat) chose its cut and starting positions, from which r²SCAN+rVV10 relaxed it. A reconstruction may have been missed, and no other thickness was tried."], "structure": {"cell": {"a": 4.291, "b": 17.792, "c": 12.308}, "sites": [["Sr", "4a", 0, 0.1192, 0], ["Sr", "4a", 0, 0.1266, 0.3641], ["Sc", "4a", 0, 0.2088, 0.6592], ["Ge", "4a", 0, 0.4421, 0.2416], ["Se", "4a", 0, 0.0486, 0.6494], ["Se", "4a", 0, 0.2945, 0.0205], ["Se", "4a", 0, 0.3116, 0.3119], ["Se", "4a", 0, 0.3538, 0.6794], ["Se", "4a", 0, 0.4988, 0.9154]], "relaxed_in": "r²SCAN+rVV10", "starting_structure": "a calculated one from the Alexandria database", "slab": {"atoms": 36, "thickness_A": 17.8, "surface_cell": {"a": 4.29, "b": 12.31, "gamma": 90.0}}}, "values": {"surface_energy_J_per_m2": 0.51, "work_function_eV": 4.2, "tensile_surface_stress_averaged_over_directions_N_per_m": 0.5, "outer_atoms_move_out_from_slab_middle_A": {"Se": 0.01}}, "ground_state": {"method": "r²SCAN+rVV10", "program": "dft", "energy_above_hull_meV_per_atom": 58, "magnetic_order": "none"}, "run_times": {"this_property": ["The learned potential PET-OMat, first guess at the structure, which DFT may not use (18 atoms): 13 s on 4 vCPUs (AMD EPYC).", "The learned potential PET-OMat, screening and relaxations of candidate slabs, 3 runs (at most 112 atoms): from 62 s (1 face) to 8.6 min (15 faces) on 16 vCPUs, summing to 11 min.", "r²SCAN+rVV10 relaxation in a fixed cell, 4 runs (cell with vacuum): from 1.7 min (18 atoms, 36 k-points, 7 steps) to 10 min (90 atoms, 9 k-points, 10 steps) on 16 vCPUs (Intel Xeon), summing to 18 min.", "r²SCAN+rVV10 single point, 8 runs: from 52 s (18 atoms, 520 k-points) to 5.9 min (90 atoms, 20 k-points, cell with vacuum) on 16 vCPUs, summing to 23 min.", "Together these used 14 vCPU-hours.", "These runs were for 4 cuts of its faces together."]}}